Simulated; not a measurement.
{"formula": "Sc6SnGe2S3", "space_group": "C2/m", "property": "Bader charges", "method": {"name": "r²SCAN, with Bader's analysis of the density", "program": "our DFT code", "known_error": "In our tests on over 100 crystals, our DFT code's and VASP's mean charges of an element differed by 0.01 e in the median, and by about 0.3 e at most, in perchlorates, where our DFT code's match a calculation with all the electrons."}, "notes": ["A Bader charge is not an oxidation state: in a salt it's usually smaller, and in an alloy it also counts how the atoms share the space.", "Our own script averages the atoms' charges, and gives any maximum of the density on a bond between two like atoms of a non-metal or metalloid to those atoms.", "Electrons between the atoms, as in an electride, count as an atom's unless the density has a maximum there.", "The values leave out spin–orbit coupling."], "values": {"mean_charges_e": {"Sc": 1.61, "Sn": -1.49, "Ge": -1.82, "S": -1.51}, "mean_basin_volumes_Å3": {"Sc": 11.4, "Sn": 33.6, "Ge": 30.1, "S": 26.6}}, "structure": {"cell": {"a": 16.913, "b": 3.79, "c": 7.807, "beta": 104.88}, "sites": [["Sc", "4i", 0.1696, 0, 0.5806], ["Sc", "4i", 0.1733, 0, 0.0881], ["Sc", "4i", 0.499, 0, 0.2701], ["Sn", "2a", 0, 0, 0], ["Ge", "4i", 0.3347, 0, 0.669], ["S", "2c", 0, 0, 0.5], ["S", "4i", 0.3331, 0, 0.1696]], "relaxed_in": "r²SCAN", "starting_structure": "a calculated one from the Alexandria database"}, "ground_state": {"method": "r²SCAN", "program": "our DFT code", "energy_above_hull_meV_per_atom": 74, "magnetic_order": "none"}, "run_times": {"this_property": ["Our DFT code, r²SCAN single point with Bader charges (12 atoms, 405 k-points): 13 s on 16 vCPUs (AMD EPYC)."]}}